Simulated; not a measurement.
{"formula": "Nb12InSn3", "space_group": "Pmmm", "property": "plasma frequency and Fermi velocity", "method": {"name": "r²SCAN", "program": "The DFT code and BoltzTraP2 26.3.1", "known_error": "In our tests on 28 metals, its plasma frequencies missed the measured ones by 13% in the median and were mostly too high, most of all in the magnets Fe and FeSn, at 1.7 and 2.6 times the measured."}, "notes": ["BoltzTraP2 interpolated the bands from 5517 irreducible k-points. The sums over the Fermi surface are at 300 K, without spin–orbit coupling. The plasma frequency is Drude's, unscreened. All electrons are taken to have one mean free path λ, which isn't calculated. Correlations that make electrons heavier are left out.", "These are the figures of the magnetic order that is given, and can change much with that order."], "caution": "The crystal's structure or ground state is in some doubt; see the notes after the results.", "structure": {"cell": {"a": 5.307, "b": 5.302, "c": 10.615}, "sites": [["Nb", "2i", 0.2488, 0, 0], ["Nb", "2j", 0.2485, 0, 0.5], ["Nb", "2r", 0, 0.5, 0.1247], ["Nb", "2r", 0, 0.5, 0.374], ["Nb", "4v", 0.5, 0.2489, 0.2506], ["In", "1f", 0.5, 0.5, 0], ["Sn", "1h", 0.5, 0.5, 0.5], ["Sn", "2q", 0, 0, 0.2502]], "relaxed_in": "r²SCAN", "starting_structure": "a calculated one from the Materials Project"}, "values": {"plasma_frequency_eV": 3.2, "rms_fermi_velocity_1e5_m_per_s": 2.24, "resistivity_times_mean_free_path_1e-16_ohm_m2": 11.9, "lowest_plasma_frequency_eV": 3.16, "highest_plasma_frequency_eV": 3.27, "resistivity_times_mean_free_path_along_best_axis_1e-16_ohm_m2": 11.7, "resistivity_times_mean_free_path_along_worst_axis_1e-16_ohm_m2": 12.1, "spin_polarisation_of_current_percent": -14}, "ground_state": {"method": "r²SCAN", "program": "dft", "energy_above_hull_meV_per_atom": 11, "magnetic_order": "ferromagnetic", "kind_of_order_is_decided_in_this_method": false}, "notes_on_the_results": {"notes": ["The plasma frequency is 3.27 eV along c, 3.19 along a and 3.16 along b, with a root mean square of 3.20.", "The resistivity times λ is 11.7 × 10⁻¹⁶ Ω m² along c, 12.0 along a and 12.1 along b, with a harmonic mean of 11.9.", "The mean plasma frequency is 2.10 eV for the majority spin and 2.42 eV for the minority spin, which add in squares. In these sums the two spins have 0.68 and 0.78 states per eV and atom, with root-mean-square velocities of 2.15 and 2.32 × 10⁵ m/s. With one relaxation time, the current's spin polarisation is 14%, in favour of the minority spin.", "The remaining notes are on the crystal's structure and ground state.", "The magnetic order is undecided, since the lowest states are too close to rank with confidence. DFT often gives a metal weak moments that the real one lacks, so this one's may not be real."]}, "run_times": {"this_property": ["r²SCAN single point with band energies, 27 runs (16 atoms, 294 k-points, spin-polarised): from 34 s (bands at 132 k-points) to 1.7 min (bands at 459 k-points) on 16 vCPUs, summing to 30 min.", "BoltzTraP2, band interpolation and Boltzmann transport, 5 runs (16 atoms): from 4 s (32 bands, 50 irreducible k-points) to 27 s (32 bands, 2,047 irreducible k-points) on 4 vCPUs (Intel Xeon), summing to 49 s.", "BoltzTraP2, band interpolation and Boltzmann transport (16 atoms, 32 bands, 5,517 irreducible k-points): 2.2 min on 32 vCPUs (AMD EPYC).", "Together these used 9.3 vCPU-hours."]}}